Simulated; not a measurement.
{"formula": "SrCuCrS3", "space_group": "P2_1/m", "property": "lattice thermal conductivity", "of": {"temperature_K": 300}, "method": {"name": "the phonons' Boltzmann equation with three-phonon, four-phonon and isotope scattering but none by spins, and wave-like tunnelling between branches, on forces from r²SCAN", "program": "The DFT code, phono3py 4.13 and FourPhonon 1.3, with our own scripts for the force constants", "known_error": "In our test of r²SCAN near 300 K on 44 crystals that are bonded in three dimensions, it lay typically 13% above single crystals' measured values and 50% above polycrystals', and one in ten was off by a factor of 2. None of those was a metal or a magnet, or held hydrogen."}, "notes": ["The crystal is taken as perfectly ordered, and any mixing of its elements on one kind of site, as in a solid solution, would usually lower the conductivity, and greatly if their masses differ widely.", "The conductivity is a mean over directions, for the perfect lattice as it is at 0 K, whether or not that survives to this temperature.", "The force constants were fitted to the forces in 58 randomly displaced supercells, with Born charges found by perturbation theory with PBEsol+U, on the crystal as relaxed in that, with a U of 2.8 eV on Cr.", "The forces are those of the antiferromagnetic state that was calculated, at 0 K. Heat that the spins carry is left out, and so is their scattering of phonons. That scattering would lower the lattice's part, above all where the spins are disordered. In our test at 300 K, MnF₂, MnO and MnTe, and NiO and Fe₂O₃ with a U, came out at 0.7 to 1.4 times their measured conductivities, but Cr₂O₃ at 3.4 times.", "The strongest bonds set the cubic forces' share, which says little of a loosely held atom.", "The carriers' medians are weighted by the heat that each mode carries, and that of the free path needn't be the product of the other two. These medians follow whichever modes still carry the heat, so more scattering can raise them.", "The carriers' speed along a direction is only its part that way, and the figures that name no direction are of the mean.", "Branches are counted from the lowest at each wavevector.", "The phonons' mesh has 735 wavevectors, and a listed mode's share of the heat is that of all its equivalent wavevectors together. The modes nearest Γ also stand for the longer waves that the mesh misses, so their shares, and those of the lowest frequencies, depend on the mesh.", "Tunnelling between branches is in the conductivity, and is left out of the shares of the heat and of the medians.", "An element's sites are numbered in the order in which the structure lists them.", "The heat capacity and the diffusivity too are the vibrations' alone.", "Wavevectors q are in the reciprocal axes of the conventional cell.", "The remaining notes are on the crystal's structure and ground state.", "r²SCAN can choose the wrong magnetic order, or give one to a crystal that really has none."], "caution": "The crystal's structure or ground state is in some doubt; see the notes after the results.", "structure": {"cell": {"a": 7.565, "b": 3.744, "c": 8.47, "beta": 106.69}, "sites": [["Sr", "2e", 0.2105, 0.25, 0.2556], ["Cu", "2e", 0.0836, 0.25, 0.5918], ["Cr", "2e", 0.6707, 0.25, 0.1521], ["S", "2e", 0.1198, 0.25, 0.8688], ["S", "2e", 0.5433, 0.25, 0.8571], ["S", "2e", 0.7544, 0.25, 0.4562]], "relaxed_in": "r²SCAN", "starting_structure": "a calculated one from the Open Quantum Materials Database"}, "values": {"conductivity_W_per_m_K": 3.0, "conductivity_by_axis_W_per_m_K": {"a": 2.0, "b": 4.3, "c": 2.5}, "principal_conductivities_W_per_m_K": [2.0, 2.7, 4.3], "isotopically_pure_conductivity_W_per_m_K": 3.0, "conductivity_in_100_nm_grains_W_per_m_K": 2.0, "conductivity_by_axis_within_one_100_nm_grain_W_per_m_K": {"a": 1.2, "b": 3.2, "c": 1.6}, "frequency_below_which_heat_is_carried_in_100_nm_grains_cm-1": {"50%": 58, "90%": 194}, "percent_of_heat_by_the_lowest_three_branches_in_100_nm_grains": 62, "lattice_thermal_diffusivity_mm2_per_s": 1.5, "isochoric_heat_capacity_MJ_per_m3_K": 1.98, "heat_carriers": {"median_free_path_nm": 37, "median_speed_km_per_s": 2.7, "median_lifetime_ps": 12, "percent_of_heat_capacity_that_carries_half_the_heat": 0.55}, "heat_carriers_along_the_best_direction": {"median_speed_km_per_s": 2.0, "median_lifetime_ps": 7.6, "percent_of_heat_capacity_that_carries_half_the_heat": 0.93}, "heat_carriers_along_the_worst_direction": {"median_speed_km_per_s": 2.1, "median_lifetime_ps": 17, "percent_of_heat_capacity_that_carries_half_the_heat": 0.16}, "frequency_below_which_heat_is_carried_cm-1": {"50%": 46, "90%": 165}, "percent_of_heat_by_frequency_cm-1": {"0 to 25": 15, "25 to 50": 41, "50 to 75": 19, "75 to 100": 5, "100 to 125": 3, "125 to 150": 4, "150 to 175": 3, "175 to 200": 3, "200 to 225": 1, "over 225": 5}, "percent_of_heat_by_branch": {"1": 28, "2": 21, "3": 25, "4": 3, "5": 2, "6": 2, "7 to 36": 19}, "modes_that_carry_the_most_heat": [{"branch": 3, "at": "q = (0, 1/15, 0)", "equivalent_wavevectors": 2, "frequency_cm-1": 35, "speed_km_per_s": 5.7, "lifetime_ps": 36, "percent_of_heat": 3.8}, {"branch": 3, "at": "q = (1/7, 0, 0)", "equivalent_wavevectors": 2, "frequency_cm-1": 27, "speed_km_per_s": 4.0, "lifetime_ps": 61, "percent_of_heat": 3.4}, {"branch": 1, "at": "q = (0, 1/15, 0)", "equivalent_wavevectors": 2, "frequency_cm-1": 18, "speed_km_per_s": 3.0, "lifetime_ps": 99, "percent_of_heat": 2.8}, {"branch": 3, "at": "q = (1/7, 0, −1/7)", "equivalent_wavevectors": 2, "frequency_cm-1": 37, "speed_km_per_s": 4.7, "lifetime_ps": 37, "percent_of_heat": 2.8}, {"branch": 3, "at": "q = (0, 1/15, 1/7)", "equivalent_wavevectors": 4, "frequency_cm-1": 45, "speed_km_per_s": 5.1, "lifetime_ps": 20, "percent_of_heat": 2.7}, {"branch": 2, "at": "q = (0, 0, 1/7)", "equivalent_wavevectors": 2, "frequency_cm-1": 18, "speed_km_per_s": 3.0, "lifetime_ps": 100, "percent_of_heat": 2.7}, {"branch": 1, "at": "q = (0, 0, 1/7)", "equivalent_wavevectors": 2, "frequency_cm-1": 16, "speed_km_per_s": 3.1, "lifetime_ps": 89, "percent_of_heat": 2.6}, {"branch": 2, "at": "q = (1/7, 1/15, 0)", "equivalent_wavevectors": 4, "frequency_cm-1": 27, "speed_km_per_s": 3.1, "lifetime_ps": 38, "percent_of_heat": 2.1}], "heat_capacity_weighted_anharmonic_linewidth_percent_of_frequency": 2.5, "cubic_forces_at_classical_thermal_displacements_percent_of_harmonic": 19, "four_phonon_percent_of_heat_carrying_phonons_scattering": 9, "tunnelling_percent_of_conductivity": 7}, "ground_state": {"method": "r²SCAN", "program": "dft", "energy_above_hull_meV_per_atom": 31, "magnetic_order": "antiferromagnetic"}, "notes_on_the_results": {"notes": ["The direction of the lowest principal value lies 9° from a.", "The conductivity would be 10% higher without four-phonon scattering, and 1% lower in the relaxation-time approximation.", "Our own correction for the longest sound waves, which phono3py's mesh samples poorly, gives 15% of the conductivity.", "The grains' walls are taken to scatter every phonon. The conductivity in grains includes 0.20 W/(m K) of tunnelling, which was calculated again with the walls' scattering added to the modes' widths. The values by axis within one grain include tunnelling.", "Tunnelling isn't calculated again for the mean values without four-phonon scattering and with one isotope of each element, but is held at 0.20 W/(m K).", "By the fitted force constants, the lowest optical mode at Γ is 64 cm⁻¹, with 41% of its kinetic energy on Cu, 34% on Sr and 20% on S (13% on S3); and the lowest mode of the waves that double the cell, at q = (1/2, 0, 1/2), is 32 cm⁻¹, with 37% of its kinetic energy on Cu, 35% on S (19% on S3 and 11% on S2) and 17% on Cr. Under 40 cm⁻¹ the fit can be off by tens of cm⁻¹, and can hide a weak instability. A mode can be low because its atoms are heavy, so these shares needn't show which atom is held most loosely.", "A separate calculation of its harmonic spectrum, by frozen waves, found no imaginary mode at its own wavevectors.", "The remaining notes are on the crystal's structure and ground state.", "Without a U, the gap in r²SCAN of a compound with moments on an open d shell can be several times too narrow."]}, "run_times": {"this_property": ["Drawing of randomly displaced supercells: 2 s on 4 vCPUs (AMD EPYC).", "r²SCAN single point, 62 runs (spin-polarised): from 40 s (96 atoms, 5 k-points) to 5.6 min (120 atoms, 12 k-points) on 16 vCPUs, summing to 1.7 h.", "PBEsol+U single point, 12 runs (24 atoms, spin-polarised): from 19 s (15 k-points, light settings) to 45 s (18 k-points) on 4 vCPUs (Intel Xeon), summing to 6.2 min.", "PBEsol+U single point, 2 runs (24 atoms, spin-polarised): 32 s (84 k-points) and 46 s (96 k-points) on 16 vCPUs (Intel Xeon).", "PBEsol+U search for the lowest filling of the orbitals, 2 runs (24 atoms, spin-polarised, light settings): 20 s (8 k-points) and 28 s (6 k-points) on 4 vCPUs (Intel Xeon).", "PBEsol+U relaxation (24 atoms, 48 k-points, spin-polarised, 6 steps): 14 s on 16 vCPUs (AMD EPYC).", "PBEsol+U single point with band energies, 4 runs (24 atoms, 84 k-points, spin-polarised): from 24 s (bands at 26 k-points) to 84 s (bands at 114 k-points) on 16 vCPUs (Intel Xeon), summing to 2.8 min.", "PBEsol+U DFPT permittivity and Born charges with their ground state (24 atoms, 84 k-points, 180-point k-mesh for the density and further k-points of its own for the field's response, spin-polarised): 5.3 min on 32 vCPUs (Intel Xeon).", "phono3py and FourPhonon, phonon Boltzmann transport with three-phonon scattering and randomly sampled four-phonon processes, after a fit of force constants to given forces (12 atoms, 735 three-phonon q-points): 4.8 min on 16 vCPUs (AMD EPYC).", "Together these used 33 vCPU-hours."]}}